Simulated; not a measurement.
{"formula": "TiSnS3", "space_group": "P2_1/m", "property": "electric field gradients and quadrupole couplings", "method": {"name": "r²SCAN+rVV10", "program": "dft", "known_error": "In our tests on 74 crystals, 83 quadrupole couplings of various elements lay typically 10% from the measured ones, and within 25% four times in five, though small ones can be far off."}, "notes": ["The gradients are for atoms at rest. Vzz is the tensor's principal value of largest size. A coupling is the size of eQVzz/h, for the isotope's tabulated quadrupole moment Q (Stone, IAEA, INDC(NDS)-0833, 2021). A site's number counts its element's sites in the structure's order.", "Spin–orbit coupling is left out, which can move the gradients at and beside Sn. In our tests it moved some heavy elements' by next to nothing, and Bi's in Bi₂Se₃ by over half."], "caution": "Some of these results are doubtful; see the notes after them.", "values": {"sites": {"Ti": {"Vzz_1e21_V_per_m2": -1.1, "asymmetry": 0.34, "Vzz_axis": "at 61° to its shortest bond (to S)", "isotope": "49Ti", "quadrupole_coupling_size_MHz": 6.56, "highest_NQR_line_MHz": 1.39}, "Sn": {"Vzz_1e21_V_per_m2": 9.53, "asymmetry": 0.89}, "S1": {"Vzz_1e21_V_per_m2": 5.78, "asymmetry": 0.31, "isotope": "33S", "quadrupole_coupling_size_MHz": 9.69, "highest_NQR_line_MHz": 4.92}, "S2": {"Vzz_1e21_V_per_m2": -5.97, "asymmetry": 0.51, "isotope": "33S", "quadrupole_coupling_size_MHz": 10.0, "highest_NQR_line_MHz": 5.22}, "S3": {"Vzz_1e21_V_per_m2": 2.71, "asymmetry": 0.07, "isotope": "33S", "quadrupole_coupling_size_MHz": 4.54, "highest_NQR_line_MHz": 2.27}}}, "structure": {"cell": {"a": 6.897, "b": 3.567, "c": 8.724, "beta": 92.36}, "sites": [["Ti", "2e", 0.0659, 0.25, 0.1779], ["Sn", "2e", 0.4469, 0.25, 0.7931], ["S", "2e", 0.0768, 0.25, 0.6799], ["S", "2e", 0.3577, 0.25, 0.3448], ["S", "2e", 0.7889, 0.25, 0.9862]], "relaxed_in": "r²SCAN+rVV10", "starting_structure": "a calculated one from the Alexandria database"}, "ground_state": {"method": "r²SCAN+rVV10", "program": "dft", "energy_above_hull_meV_per_atom": 85, "magnetic_order": "none"}, "notes_on_the_results": {"notes": ["At Sn, S1, S2 and S3, a coarser mesh of k-points may change the gradient by up to a quarter, or by 0.04 × 10²¹ V/m² where it is small.", "Where the asymmetry is near 1, Vzz's sign and axis say little.", "The remaining notes are on the crystal's structure and ground state.", "Another structure of this formula, one built by analogy with a form of HfSnS₃, in space group Pnma, lies 85 meV per atom below the crystal.", "The ground state's bands, in r²SCAN+rVV10, touch or overlap only slightly, and that functional can close a real gap."]}, "run_times": {"this_property": ["r²SCAN+rVV10 single point with electric field gradients, 2 runs (10 atoms): 22 s (864 k-points) and 34 s (1,900 k-points) on 16 vCPUs (AMD EPYC)."]}}